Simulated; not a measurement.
{"formula": "Ba12Sr6Ca", "space_group": "R-3", "property": "magnetic ground state among collinear orders", "method": {"name": "r²SCAN", "program": "dft", "known_error": "On metals with no moment on V to Ni or in an f shell in our tests, it told rightly whether a magnet has a net moment or is an antiferromagnet in 4 of 7, gave moments to 7 of 18 that have no magnetic order, and made weak magnets' moments several times too large. Its competing phases and elements may have used any of our builds. Put on one zero, their energies agreed within 0.13 meV per atom in nine of ten, but about one magnetic run in fifty ended in another state."}, "notes": ["The moments are spins alone, and a site's is that within a sphere whose radius is about 0.4 of its atom's shortest bond.", "A label such as Ba1 counts that element's sites, in the structure's order."], "caution": "Some of these results are doubtful; see the notes after them.", "values": {"magnetic_order": "ferromagnetic", "kind_of_order_is_decided_in_this_method": false, "net_moment_μB_per_formula_unit": 0.48, "magnetisation_T": 0.005, "site_moments_μB": {"Ba1": 0.06, "Sr": 0.05, "Ca": -0.17}, "spin_polarisation_at_fermi_level_percent": -22, "list_of_orders": [{"order": "parallel spins", "energy_meV_per_magnetic_atom": 0}, {"order": "no moments", "energy_meV_per_magnetic_atom": 716}]}, "structure": {"cell": {"a": 15.128, "c": 18.498}, "sites": [["Ba", "18f", 0.0359, 0.1855, 0.8112], ["Ba", "18f", 0.0625, 0.8536, 0.4102], ["Sr", "18f", 0.0378, 0.4419, 0.7047], ["Ca", "3a", 0, 0, 0]], "relaxed_in": "r²SCAN", "starting_structure": "a calculated one from the Alexandria database"}, "ground_state": {"method": "r²SCAN", "program": "dft", "energy_above_hull_meV_per_atom": 47}, "notes_on_the_results": {"notes": ["A rougher run with slight opposed spins ended close enough in energy to parallel spins that those may not be the lowest, so the kind of order isn't decided.", "By their coarse meshes of k-points, the list's energies can be several meV off.", "The polarisation is averaged over about 0.1 eV, and is negative since it favours the minority spin.", "DFT often gives a metal weak moments that the real one lacks, so this one's may not be real.", "This is the lowest state found from five collinear starts. The list's distances and energies, per Ca, are from rougher runs with fewer k-points, on the structure relaxed from parallel spins. With the two compared states relaxed and with the full k-points, the best other state lies 694 meV per Ca higher. One rougher run, whose opposed spins are slight within the atomic spheres, ended 7.6 meV per Ca above parallel spins, and isn't counted among the other states. So parallel spins may lead by less or not at all."]}}